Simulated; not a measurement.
{"formula": "V2CoNi", "space_group": "P4/mmm", "property": "relaxed structure and formation energy", "method": {"name": "r²SCAN", "program": "dft", "known_error": "On magnetic metals in our tests, it missed measured formation enthalpies by 0.08 eV per atom and volumes by 2% on average. Its competing phases and elements may have used any of our builds. Put on one zero, their energies agreed within 0.13 meV per atom in nine of ten, but about one magnetic run in fifty ended in another state."}, "notes": ["A learned potential took the relaxation's first steps, and DFT finished it. No distortion of lower symmetry was looked for, except any that an order of spins or orbitals brings, so the crystal may be unstable against one.", "The hull is built from a list of measured and predicted phases of these elements, in the same method. Most of those were relaxed by a learned potential and then loosely by DFT, which in a few left the potential's cell as it was.", "In our tests the cohesive energies of 22 transition metals missed by 0.4 eV per atom on average, and a compound carries its elements' errors in proportion.", "The states at the Fermi level are averaged over about 0.1 eV.", "The formation energy is relative to bcc V, ferromagnetic fcc Co (lower in r²SCAN than its usual form) and ferromagnetic fcc Ni.", "Our list of phases has no other structure of this formula, so none was compared.", "r²SCAN puts the magnetic metals Cr, Fe and Co too low in energy beside many of their compounds, so one that has been made can seem unstable, most of all where that element is among its competing phases. In our tests, the formation energies of CoSb, Co₂P, Zr₂Co, HfCo₂, FeGe, FeSi and Cr₃Si lay about 0.1 to 0.2 eV per atom above measured ones, but those of Pt's alloys with Cr or Fe (CrPt₃, FePt, FePt₃ and Fe₃Pt) lay about as far below.", "r²SCAN can give a metal moments that are too large, or that the real one lacks, and can choose the wrong order."], "values": {"formation_energy_eV_per_atom": -0.117, "energy_above_hull_meV_per_atom": 66, "cohesive_energy_eV_per_atom": 4.8, "band_gap_eV": 0.0, "states_at_fermi_level_per_eV_per_atom": 0.89, "unenhanced_sommerfeld_coefficient_mJ_per_K2_per_mol_of_atoms": 2.1, "density_g_per_cm3": 7.84, "volume_Å3_per_atom": 11.63, "magnetic_order": "antiferromagnetic", "kind_of_order_is_decided_in_this_method": true, "net_moment_μB_per_formula_unit": 0.0, "dimensions_of_bonding": 3, "is_polar": false, "nearest_neighbours_Å": {"V–Co": 2.51, "Ni–Ni": 2.55}, "neighbours": {"V": "4 Co at 2.51 Å, 4 V at 2.55 Å and 4 Ni at 2.57 Å [cuboctahedron]", "Co": "8 V at 2.51 Å and 4 Co at 2.55 Å [cuboctahedron]", "Ni": "4 Ni at 2.55 Å and 8 V at 2.57 Å [cuboctahedron]"}, "shortest_distances_of_other_pairs_Å": {"Co–Ni": 3.58}, "lowest_mixture_of_other_formulas": [{"formula": "VCo", "space_group": "Pm-3m", "share_of_atoms": 0.375, "formation_energy_eV_per_atom": -0.155, "structure_is_from": "the Materials Project"}, {"formula": "VNi2", "space_group": "Immm", "share_of_atoms": 0.375, "formation_energy_eV_per_atom": -0.226, "structure_is_from": "the Materials Project"}, {"formula": "V3Co", "space_group": "Pm-3n", "share_of_atoms": 0.25, "formation_energy_eV_per_atom": -0.16, "structure_is_from": "the Materials Project"}], "energy_above_that_mixture_meV_per_atom": 66}, "structure": {"cell": {"a": 2.548, "c": 7.164}, "sites": [["V", "2g", 0, 0, 0.2437], ["Co", "1c", 0.5, 0.5, 0], ["Ni", "1d", 0.5, 0.5, 0.5]], "relaxed_in": "r²SCAN", "before_relaxation": {"source": "a calculated one from the Alexandria database", "space_group": "P4/mmm", "cell": {"a": 2.554, "c": 7.249}, "sites": [["V", "2g", 0, 0, 0.2424], ["Co", "1c", 0.5, 0.5, 0], ["Ni", "1d", 0.5, 0.5, 0.5]]}}, "run_times": {"relaxation_and_ground_state": ["The learned potential PET-OMat, first guess at the structure, which DFT may not use (4 atoms): 9 s on 4 vCPUs (AMD EPYC).", "r²SCAN single point, 15 runs: from 6 s (4 atoms, 726 k-points, light settings) to 37 s (8 atoms, 384 k-points, spin-polarised, light settings) on 4 vCPUs (Intel Xeon), summing to 4.2 min.", "r²SCAN single point (8 atoms, 2,366 k-points, spin-polarised): 36 s on 16 vCPUs (Intel Xeon).", "r²SCAN relaxation, 4 runs (4 atoms, spin-polarised): from 29 s (864 k-points, 5 steps) to 33 s (800 k-points, 6 steps) on 4 vCPUs (Intel Xeon), summing to 2.0 min.", "r²SCAN relaxation, 4 runs: from 15 s (4 atoms, 4,732 k-points, 6 steps) to 25 s (4 atoms, 4,732 k-points, spin-polarised, 5 steps) on 16 vCPUs (Intel Xeon), summing to 77 s.", "r²SCAN single point with band energies (8 atoms, 2,366 k-points, bands at 234 k-points, spin-polarised): 31 s on 16 vCPUs (Intel Xeon).", "Together these used 64 vCPU-minutes."]}}